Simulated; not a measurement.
{"formula": "Ba2ThPoO6", "space_group": "R-3", "property": "spin–orbit splittings at the band edges", "method": {"name": "r²SCAN with spin–orbit coupling", "program": "dft", "known_error": "In our tests on 11 semiconductors with no atom heavier than tellurium, r²SCAN's split-off energies were typically 5% under the measured ones (in Carrier and Wei, arXiv:cond-mat/0403409), while its gaps are usually too narrow, and its spin splittings have had only one test against measurement (Sakano et al., arXiv:1205.3005)."}, "notes": ["The bands, and so the gap, were made self-consistent with spin–orbit coupling, with no atom moved.", "The crystal has an inversion, which with time reversal keeps every level twofold, so no band's spins are split.", "Coordinates of k are in the reciprocal axes of the conventional cell.", "The remaining notes are on the crystal's structure and ground state.", "Rough estimates, from structures that learned potentials relaxed, put some other structures of this formula higher, and DFT didn't calculate them.", "Nearly all the compounds of Po from which the hull is built are copies of like elements' compounds, so a missing competing phase is likelier than usual.", "Without spin–orbit coupling, the gap in r²SCAN of a compound of Pb, Bi or Po can be far wider than the real one, as it is in PbTe and Bi₂Te₃.", "With spin–orbit coupling a gap in r²SCAN is usually too narrow, so it needn't be nearer the real one than the gap without."], "values": {"r²SCAN_gap_without_the_coupling_eV": 3.4, "r²SCAN_gap_with_the_coupling_eV": 2.36, "valence_top_at": "zone-boundary point k = (0.5, 0, 0.5)", "conduction_bottom_at": "zone-boundary point k = (0.5, 0, 0.5)", "valence_spin_splitting_meV": 0, "valence_spin_splitting_coefficient_α_eV_Å": 0, "conduction_spin_splitting_meV": 0, "conduction_spin_splitting_coefficient_α_eV_Å": 0}, "structure": {"cell": {"a": 6.332, "c": 15.267}, "sites": [["Ba", "6c", 0, 0, 0.2522], ["Th", "3a", 0, 0, 0], ["Po", "3b", 0, 0, 0.5], ["O", "18f", 0.0055, 0.4267, 0.2501]], "relaxed_in": "r²SCAN", "starting_structure": "a guess, made by putting other elements into another crystal's structure, with its cell estimated from like compounds, by learned potentials and a fit to DFT's volumes"}, "ground_state": {"method": "r²SCAN", "program": "dft", "energy_above_hull_meV_per_atom": 14, "magnetic_order": "none"}, "notes_on_the_results": {"notes": ["Without the coupling, the conduction edge at the zone-boundary point k = (0.5, 0, 0.5) has three levels within 772 meV. With it, the second pair of levels there lies 1.54 eV higher than the first, and the third 1.96 eV higher. The closest fit to one threefold level has a split-off energy of 1.66 eV. That doesn't count as a value, since they may be unrelated f levels of Th.", "Without the coupling, the valence edge isn't a threefold level that lies clear of the other bands, so it gets no split-off energy."]}, "run_times": {"this_property": ["r²SCAN+SOC single point with band energies (10 atoms, 4×4×4 k-mesh, with a search for the band edges over many further k-points): 97 s on 16 vCPUs (Intel Xeon)."]}}